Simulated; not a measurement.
{"material": "amorphous Si₂₇Sb₈As₇Se₅₈", "family": "infrared chalcogenide glasses", "design": {"base": "Se", "second": "Si", "second_percent": 27, "third": "Sb", "third_percent": 8, "fourth": "As", "fourth_percent": 7}, "nominal_atomic_percent": {"As": 7.0, "Sb": 8.0, "Se": 58.0, "Si": 27.0}, "method": "One cell of this glass, which learned potentials quenched from the melt and DFT then relaxed. One cell's values scatter about the glass's. The melts were cooled under a load, which was chosen to bring six trial glasses near their measured densities. So fast a quench leaves more disorder than a real glass has, and the composition may really crystallise or unmix. VASP then calculated the cells in r²SCAN+rVV10 at one k-point, without spin. A cell counts as relaxed if no force is over 0.15 eV/Å. A learned potential proposes how the ions follow a strain or a field, and directions in which it slides are pinned. That can leave one cell's modulus a fifth too high. The moduli are Voigt's averages, an upper bound. Neighbours are counted within 0.4 Å of the sum of their covalent radii but not across four-membered rings, and their means are over the atoms. The mean bond length averages each kind of bond's median. The formation energy is from the elements' crystals and molecules, whose runs had their own cutoff and k-meshes, with no correction. The electrons' responses are plain r²SCAN's. The spectrum is of independent electrons on a finer mesh, with the empty bands raised by HSE06's shift. Tauc's line is fitted where α is 100,000 to 400,000 per cm. The index is at 1550 nm, from that spectrum alone. The index leaves out the defects' absorption, below the Tauc gap or under 0.25 eV in r²SCAN. A nearly gapless cell's index can be a fifth from the others'.", "check_against_measurements": {"summary": "Against measurements on chalcogenide films and glasses, this method's mean error, and its root-mean-square error in a change, were: density 3% low and 4% (32 cases, and 1 with no value); Young's modulus 14% low and 20% (32 cases); index 7% high and 11% (18 cases); dielectric constant κ 4% high and 24% (8 cases, and 2 with no value); Tauc gap 22% low and 29% (27 cases). Over amorphous materials of all sorts, they were 1% high and 2% for 50 bond lengths, and 1% high and 13% for 53 coordination numbers. Between like materials the Tauc gap did no better than predicting no change. There were too few cases to judge dielectric constant κ. No formation energy or thermal conductivity was compared.", "properties": {"density": {"bar": "met", "least_change_taken_as_resolved": "10%"}, "Young's modulus": {"bar": "missed, with an error in a change of 20%, against a bar of 13% and 44% for predicting no change", "least_change_taken_as_resolved": "22%"}, "refractive index": {"bar": "missed, with an error in a change of 11%, against a bar of 3.5% and 22% for predicting no change", "least_change_taken_as_resolved": "13%"}, "mean bond length": {"bar": "missed, with an error in a change of 2.7% among films, against a bar of 2% and 22% for predicting no change", "least_change_taken_as_resolved": "4%"}, "mean coordination number": {"bar": "missed, with an error in a change of 13% (15% among films), against a bar of 10% and 69% for predicting no change", "least_change_taken_as_resolved": "17%"}}, "failed": {"Tauc gap, between like materials": "an error in a change of 29%, against a bar of 9% and 24% for predicting no change"}}, "atoms_in_the_cell": {"As": 7, "Sb": 9, "Se": 58, "Si": 27}, "density_g_per_cm3": 3.742, "youngs_modulus_gpa": 15.449, "mean_coordination": 2.693, "mean_bond_length_angstrom": 2.376, "formation_energy_ev_per_atom": -0.289, "static_dielectric_constant": 8.036, "refractive_index": 2.443, "tauc_gap_ev": 1.845, "bulk_modulus_gpa": 14.36, "shear_modulus_gpa": 5.849, "electronic_dielectric_constant": 5.885, "hse06_gap_between_levels_at_gamma_ev": 1.844, "failures": [], "structure_from_the_learned_potential": {"cubic_cell_side_angstrom": 14.531, "positions_angstrom": {"As": [[2.369, 10.48, 10.014], [11.12, 5.884, 9.481], [4.418, 7.576, 8.198], [4.43, 10.01, 8.763], [10.727, 8.23, 4.437], [0.954, 6.377, 4.269], [7.244, 6.07, 6.009]], "Sb": [[7.469, 3.907, 7.539], [6.118, 11.561, 2.734], [10.786, 11.671, 2.271], [10.664, 4.598, 11.841], [8.843, 13.142, 7.311], [7.145, 7.754, 8.068], [6.686, 0.05, 2.627], [2.831, 12.734, 0.43], [5.871, 10.767, 5.685]], "Se": [[13.619, 7.802, 3.682], [5.6, 2.238, 10.672], [7.465, 11.442, 8.672], [5.59, 7.805, 3.417], [1.079, 8.451, 9.685], [10.115, 6.046, 3.626], [11.19, 2.363, 0.14], [0.585, 0.966, 4.846], [10.726, 11.999, 13.184], [3.693, 3.616, 0.119], [3.174, 2.089, 7.475], [3.38, 9.641, 12.039], [13.91, 11.365, 11.171], [8.493, 8.713, 1.175], [10.819, 9.856, 9.431], [13.592, 10.222, 6.772], [9.936, 3.719, 6.77], [5.704, 6.667, 14.306], [11.246, 1.829, 3.926], [1.88, 0.615, 0.904], [4.864, 13.702, 9.232], [3.941, 4.801, 4.777], [1.893, 1.263, 10.582], [11.018, 13.83, 10.221], [2.749, 13.097, 12.398], [11.122, 12.089, 4.788], [6.873, 3.919, 2.348], [12.317, 8.327, 12.47], [12.61, 2.563, 10.022], [3.533, 10.996, 6.721], [5.241, 10.264, 0.596], [9.444, 13.9, 1.536], [14.337, 3.344, 2.446], [2.032, 6.766, 2.152], [5.639, 0.37, 0.247], [7.615, 9.424, 11.714], [13.622, 4.222, 7.061], [12.248, 0.57, 7.095], [1.835, 6.62, 13.156], [10.933, 7.412, 6.705], [8.593, 9.378, 4.866], [6.589, 2.195, 5.692], [13.179, 14.268, 1.898], [8.979, 6.1, 13.195], [4.206, 1.43, 3.423], [0.074, 3.24, 13.319], [4.175, 6.416, 10.299], [12.553, 5.832, 0.626], [1.979, 8.157, 5.599], [7.615, 6.068, 9.987], [7.572, 13.89, 12.061], [6.777, 13.239, 5.67], [0.7, 5.14, 10.113], [8.3, 0.804, 8.642], [13.706, 14.427, 12.787], [1.017, 13.505, 7.849], [0.356, 11.283, 3.721], [0.553, 11.503, 0.195]], "Si": [[6.657, 0.26, 10.129], [3.902, 1.25, 9.496], [6.23, 8.324, 1.281], [13.625, 2.141, 8.022], [2.541, 7.687, 11.25], [12.543, 6.093, 12.873], [14.039, 13.996, 6.231], [13.359, 11.959, 5.27], [9.588, 5.769, 5.842], [8.894, 10.728, 10.325], [5.503, 3.269, 4.071], [13.446, 1.459, 3.375], [8.527, 10.336, 2.794], [5.146, 4.987, 1.252], [9.437, 12.696, 11.425], [1.254, 1.204, 8.395], [12.351, 12.893, 11.825], [10.946, 7.93, 10.69], [0.146, 5.316, 12.327], [0.542, 12.584, 12.728], [4.066, 6.151, 2.918], [0.169, 9.354, 4.968], [8.76, 7.452, 11.399], [11.185, 0.858, 1.866], [13.164, 4.675, 9.282], [13.131, 3.636, 0.509], [3.904, 1.578, 1.116]]}}, "structure_relaxed_by_dft": {"cubic_cell_side_angstrom": 14.562, "positions_angstrom": {"As": [[2.172, 10.533, 9.681], [11.189, 5.959, 9.507], [4.409, 7.714, 8.103], [4.381, 10.174, 8.668], [10.677, 8.291, 4.291], [0.991, 6.446, 4.338], [7.167, 6.111, 6.034]], "Sb": [[7.519, 4.001, 7.623], [5.85, 11.756, 2.847], [10.584, 11.701, 2.302], [10.736, 4.655, 11.851], [9.033, 13.294, 7.566], [7.156, 7.877, 8.037], [6.838, 14.543, 2.929], [3.207, 12.527, 0.4], [6.113, 11.055, 5.653]], "Se": [[13.565, 7.69, 3.714], [5.553, 2.234, 10.735], [7.582, 11.521, 8.771], [5.501, 7.828, 3.386], [1.011, 8.397, 9.498], [10.028, 6.092, 3.533], [11.37, 2.274, 0.027], [0.536, 0.848, 4.844], [10.846, 12.03, 13.267], [3.718, 3.435, 0.382], [3.114, 1.988, 7.508], [3.206, 9.85, 11.768], [14.044, 11.385, 11.318], [8.144, 8.973, 1.038], [10.957, 9.943, 9.514], [13.4, 10.225, 6.696], [9.922, 3.802, 6.645], [5.838, 6.361, 14.412], [11.287, 1.81, 3.817], [2.077, 0.348, 1.033], [5.012, 13.725, 9.245], [3.88, 4.765, 4.86], [1.878, 1.096, 10.595], [11.188, 13.938, 10.375], [2.917, 13.137, 12.424], [10.9, 12.315, 4.793], [6.895, 3.836, 2.631], [12.475, 8.307, 12.506], [12.599, 2.596, 10.038], [3.703, 11.175, 6.555], [4.481, 9.65, 0.137], [9.441, 13.935, 1.446], [14.457, 3.242, 2.414], [2.02, 6.654, 2.179], [5.842, 0.314, 0.459], [7.773, 9.548, 11.818], [13.684, 4.234, 7.092], [12.179, 0.666, 7.058], [1.911, 6.72, 13.074], [10.834, 7.531, 6.586], [8.525, 9.4, 4.749], [6.418, 2.22, 6.051], [13.209, 14.169, 1.903], [9.097, 6.195, 13.192], [4.325, 1.235, 3.64], [0.212, 3.243, 13.318], [4.233, 6.59, 10.241], [12.67, 5.773, 0.619], [1.924, 8.42, 5.456], [7.657, 6.245, 10.004], [7.658, 13.94, 12.146], [7.076, 13.48, 5.875], [0.738, 5.114, 10.116], [8.458, 0.956, 8.874], [13.902, 14.424, 12.95], [0.824, 13.463, 7.868], [14.516, 11.305, 3.575], [0.86, 11.384, 0.186]], "Si": [[6.736, 0.311, 10.222], [3.909, 1.165, 9.522], [5.886, 8.317, 1.141], [13.619, 2.145, 8.044], [2.505, 7.787, 11.11], [12.679, 6.068, 12.897], [13.914, 13.995, 6.226], [13.133, 11.996, 5.243], [9.504, 5.849, 5.752], [9.028, 10.836, 10.405], [5.461, 3.203, 4.285], [13.495, 1.382, 3.319], [8.208, 10.496, 2.741], [5.212, 4.846, 1.402], [9.565, 12.794, 11.526], [1.184, 1.119, 8.414], [12.515, 12.942, 11.958], [11.076, 8.003, 10.721], [0.253, 5.332, 12.342], [0.736, 12.583, 12.838], [4.077, 6.088, 2.972], [14.536, 9.4, 4.875], [8.876, 7.583, 11.407], [11.259, 0.786, 1.776], [13.215, 4.699, 9.306], [13.279, 3.581, 0.471], [4.03, 1.382, 1.306]]}}, "run_times": ["melt and quench on a learned NEP in LAMMPS, and an anneal on PET-MAD-S 1.6, 6 runs (96 to 101 atoms): 1,195 to 1,603 s each on 4 vCPUs (AMD EPYC).", "r²SCAN+rVV10 relaxation in VASP, 6 runs (96 to 101 atoms): 426 to 4,192 s each on 16 vCPUs (AMD EPYC, Intel Xeon).", "r²SCAN response to a field in VASP, with no result: 213 s on 16 vCPUs (AMD EPYC).", "r²SCAN+rVV10 elastic constants in VASP, 6 runs (96 to 101 atoms): 764 to 1,962 s each on 16 vCPUs (AMD EPYC, Intel Xeon).", "HSE06 levels in VASP, 4 runs (96 to 101 atoms): 135 to 1,228 s each on 16 vCPUs (AMD EPYC, Intel Xeon).", "r²SCAN optical spectrum in VASP, 4 runs (96 to 101 atoms): 395 to 827 s each on 16 vCPUs (AMD EPYC).", "r²SCAN response to a field in VASP, 3 runs (99 to 101 atoms): 1,166 to 2,087 s each on 16 vCPUs (AMD EPYC, Intel Xeon).", "r²SCAN+rVV10 force constants in VASP, 3 runs (99 to 101 atoms): 440 to 1,199 s each on 16 vCPUs (AMD EPYC, Intel Xeon)."]}